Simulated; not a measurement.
{"title": "Dissociative adsorption, on bare Ge(100), with buckled dimers (p(2×2)): Si₂Cl₆ dissociates at its bond to SiCl₃", "sort": "dissociative adsorption", "process": "Steps of this sort occur in chemical vapour and atomic layer deposition. These molecules and this surface are one of many combinations that were calculated for comparison, and need not be a working process.", "equation": "Si₂Cl₆ → SiCl₃* + SiCl₃*", "notation": "A star marks what is bound to the surface. SiCl₃ is trichlorosilyl.", "surface": "bare Ge(100), with buckled dimers (p(2×2))", "molecules": ["Si₂Cl₆, hexachlorodisilane (HCDS)"], "series": [{"series": "on several surfaces: Si₂Cl₆ dissociates at its bond to SiCl₃", "what_changes": "the surface", "here": "bare Ge(100), with buckled dimers (p(2×2))"}], "method": {"slab": "The slab was cut from the bulk crystal, with 7 atomic layers and an H-capped back. The lowest 2 layers and their H are held. The cell has r²SCAN+rVV10's own lattice constants. The p(2×2) buckling stands in for the real face's closely related c(4×2). For this record DFT relaxed all but the 32 held atoms of the slab's 72 (Ge₅₆H₁₆), in a periodic cell of 11.31 by 11.31 Å at 90° (1.28 nm²) that is 25 Å high.", "dft": "Plane-wave PAW DFT in our DFT code, with a cutoff of 510 eV (around which the plane waves fade out), a 2×2 mesh of k-points shifted from Γ by 0.5 and 0.5 of a step, Gaussian smearing of 0.01 eV and a dipole correction. Each gas is one molecule in a box, at the same cutoff. Structures were converged on r²SCAN+rVV10's own forces, to 0.03 eV/Å unless a doubt says otherwise, by our optimiser, in which a learned potential only chooses the next point. Each energy is then a single point with a search for lower electronic states, magnetic ones included. The values in HSE06-D3(BJ), rev-vdW-DF2 and RPBE are such single points on r²SCAN+rVV10's structures, and not those methods' own minima or saddles. RPBE has no dispersion term, so can put a state that dispersion binds, as it does a large adsorbed molecule, far too high.", "search": "Paths were searched with the potential PET-MAD (PET-MAD-S 1.6, learned from r²SCAN without spin), with D3(BJ) added. From 4 choices of reacting atoms it relaxed 240 poses with the bonds half made, tried to climb from 13 of them to saddles, and drove the bonds from 78 other starts, and found 0 paths. The choices were of these sorts: with the molecule's Si brought to a Ge atom bonded to three Ge, and its Si to a Ge atom bonded to three Ge, across the bond between those; with the molecule's Si brought to a Ge atom bonded to three Ge, and its Si to a Ge atom bonded to three Ge. A second learned potential made 74 further searches for saddles and relaxed 200 poses of the adsorbed gas. A path, or another reaction altogether, may exist.", "zero_point_terms": "They are harmonic, from the vibrations of 14 atoms at and around the reacting bonds, with all the others held. Each is for r²SCAN+rVV10's own states, and needn't suit a method whose value is between others."}, "known_errors": ["This sort of step missed our check against measurements. Against 2 measured activation energies of water's and methanol's sticking on Si(001), with zero-point terms added, r²SCAN+rVV10 was off by 0.45 eV on average (123% of their mean size), and too low in each. On the same structures the error was 0.27 eV (74%) in HSE06-D3(BJ), 0.33 eV (92%) in rev-vdW-DF2, 0.15 eV (40%) in RPBE. An apparent activation energy of sticking is only a rough measure of the saddle's energy from the gas. No precursor was checked.", "In 97 random steps of this kind, searched with one potential, a second search with twice the tries found a path more than 0.1 eV lower, or one with no barrier, in 16, where barriers averaged 0.9 eV. Three slower ones hadn't ended, and neither search can find a mechanism that wasn't among its routes.", "On our structures, mostly of non-metals, VASP's single points repeated 133 of r²SCAN+rVV10's barriers to 0.008 eV on average (1% of their mean size), and 159 reaction energies to 0.012 eV (1%). A finer k-mesh moved such values by under 0.01 eV on average (under 1%), and by 0.17 eV at most.", "Energies are electronic ones, extrapolated to no smearing, with no zero-point, thermal or entropy terms and no spin–orbit coupling. They hold for this slab and coverage, and the slab's size wasn't varied for this case."], "reacting_bonds": {"where_the_product's_search_began": "with the molecule's Si brought to a Ge atom bonded to three Ge, and its Si to a Ge atom bonded to three Ge, across the bond between those", "bonds_to_form": ["Si73–Ge50", "Si75–Ge53"], "bonds_to_break": ["Si73–Si75"], "bonds_free_to_break_or_stay": ["Ge50–Ge53"]}, "outcome": "No path for this step was found, so the barrier is unknown. One search ended thus: “The search with the potential found no path.” The product is the lowest that a separate search with the potential found, relaxed by DFT.", "values": [{"quantity": "barrier", "definition": "No path was found.", "eV": null}, {"quantity": "reaction energy", "definition": "The energy of the surface after the step less that of the reactants apart. It's negative where the step releases energy.", "eV": {"r²SCAN+rVV10": -2.43, "HSE06-D3(BJ)": -2.79, "rev-vdW-DF2": -2.06, "RPBE": -0.78}, "agreement": "The slab's 3 methods with dispersion agree on the sign, and span 0.73 eV, or 30% of r²SCAN+rVV10's value. RPBE, without dispersion, has the same sign as r²SCAN+rVV10.", "zero_point_term_to_add_eV": {"r²SCAN+rVV10": 0.03}}], "states": {"about": "All of these are r²SCAN+rVV10's, unless a key names another method. An atom's number is its place in the cell, and a bonded neighbour is any atom within about 1.3 times the sum of the covalent radii, which at a saddle can be a mere contact. Energies count from the surface before the step, with any arriving gas far away. Bader's charges are left out where their basins were doubtful, and on a slab with covalent bonds between like atoms, where their signs can mislead. Löwdin's are on another scale, and are too positive by the electrons that their orbitals miss, as their mean shows. A slab's gap and edges are those of the whole thin slab at its k-points, surface states and underside included, so they aren't the material's own. Those points omit Γ, so they can overstate even the slab's gap, and serve only to compare states. Where a molecule has no bound empty level, its LUMO is a state of its box. The dipole is the whole cell's, and is positive where its positive end is on top.", "in_order": [{"state": "the surface before the step", "is": "a minimum", "lengths_Å": {"Ge50–Ge53": 2.53}, "bonded_neighbours_Å": {"Ge50": "Ge47 2.53, Ge42 2.53, Ge53 2.53", "Ge53": "Ge46 2.44, Ge45 2.44, Ge50 2.53"}, "loewdin_charges_e": {"Ge50": -0.09, "Ge53": 0.2, "mean of all atoms": 0.03}, "gap_eV": {"r²SCAN+rVV10": 0.42, "HSE06-D3(BJ)": 0.76}, "band_edges_from_the_vacuum_eV": {"r²SCAN+rVV10": {"highest_filled": -5.0, "lowest_empty": -4.58}, "HSE06-D3(BJ)": {"highest_filled": -5.1, "lowest_empty": -4.34}}, "dipole_e_Å": -0.15}, {"state": "the arriving gas", "is": "a molecule of Si₂Cl₆", "lengths_Å": {"Si73–Si75": 2.33}, "bonded_neighbours_Å": {"Si73": "Cl79 2.03, Cl78 2.03, Cl80 2.03, Si75 2.33", "Si75": "Cl74 2.03, Cl77 2.03, Cl76 2.03, Si73 2.33"}, "loewdin_charges_e": {"Si73": 0.91, "Si75": 0.91, "mean of all atoms": 0.08}, "homo_lumo_gap_eV": {"r²SCAN+rVV10": 6.07, "HSE06-D3(BJ)": 6.81}}, {"state": "the surface after the step", "is": "a minimum", "energy_eV": -2.43, "lengths_Å": {"Si73–Ge50": 2.37, "Si75–Ge53": 2.37, "Si73–Si75": 4.5, "Ge50–Ge53": 2.51}, "bonded_neighbours_Å": {"Ge50": "Si73 2.37, Ge42 2.46, Ge47 2.46, Ge53 2.51", "Ge53": "Si75 2.37, Ge45 2.47, Ge46 2.48, Ge50 2.51", "Si73": "Cl79 2.04, Cl78 2.05, Cl80 2.07, Ge50 2.37", "Si75": "Cl76 2.04, Cl77 2.05, Cl74 2.06, Ge53 2.37"}, "loewdin_charges_e": {"Ge50": -0.03, "Ge53": -0.06, "Si73": 0.93, "Si75": 0.93, "mean of all atoms": 0.03}, "gap_eV": {"r²SCAN+rVV10": 0.6, "HSE06-D3(BJ)": 0.96}, "band_edges_from_the_vacuum_eV": {"r²SCAN+rVV10": {"highest_filled": -5.36, "lowest_empty": -4.76}, "HSE06-D3(BJ)": {"highest_filled": -5.53, "lowest_empty": -4.57}}, "dipole_e_Å": -0.38}]}, "structures": {"about": "Positions in Å of the reacting groups and the atoms that hold them, with the vacuum along +z. The slab is periodic in its plane, so two bonded atoms may be printed a cell apart. The minima and saddles are r²SCAN+rVV10's.", "the surface before the step": "Ge42 7.22 7.10 14.06; Ge45 9.75 4.22 14.06; Ge46 12.76 7.23 14.06; Ge47 9.87 9.75 14.06; Ge50 8.93 8.04 15.67; Ge53 10.62 6.35 14.84", "the surface after the step": "Ge42 7.14 7.00 13.97; Ge45 9.72 4.25 14.04; Ge46 12.73 7.22 14.08; Ge47 9.97 9.82 13.98; Ge50 9.05 7.91 15.22; Ge53 10.82 6.13 15.21; Si73 8.26 8.80 17.27; Cl74 11.70 3.38 17.35; Si75 11.16 5.36 17.43; Cl76 12.62 6.36 18.44; Cl77 9.44 5.43 18.54; Cl78 6.73 7.72 18.08; Cl79 9.76 9.06 18.64; Cl80 7.50 10.69 16.89"}, "run_times": ["search for the step's paths with the learned potential PET-MAD and D3(BJ), 2 runs (80 atoms): 6,900 to 11,116 s each on 16 vCPUs (AMD EPYC, Intel Xeon).", "first guesses at the step's saddles with the learned potential PET-MAD and D3(BJ), 2 runs (80 atoms): 206 to 261 s each on 16 vCPUs (AMD EPYC, Intel Xeon).", "searches for saddles and their ends with a learned potential, and not DFT, 4 runs (80 atoms): 11 to 338 s each on one shared H100.", "relaxations with a learned potential, and not DFT, 3 runs (80 atoms): 22 to 53 s each on one shared H100.", "checks of the proposed structures with the learned potential PET-MAD and D3(BJ), 3 runs (80 atoms): 22 to 34 s each on 8 vCPUs (AMD EPYC, Intel Xeon).", "search for the lowest product with the learned potential PET-MAD and D3(BJ) (80 atoms): 315 s on 16 vCPUs (Intel Xeon).", "r²SCAN+rVV10 relaxation in our DFT code, with the learned potential PET-MAD choosing the steps, 2 runs (72 to 80 atoms): 42 to 95 s each on 16 vCPUs (AMD EPYC, Intel Xeon).", "r²SCAN+rVV10 single point in our DFT code, with a search for lower electronic states, 2 runs (72 to 80 atoms): 122 to 221 s each on 16 vCPUs (AMD EPYC).", "r²SCAN+rVV10 relaxation of a molecule in our DFT code, with the learned potential PET-MAD choosing the steps (8 atoms): 21 s on 8 vCPUs (AMD EPYC).", "r²SCAN+rVV10 single point of a molecule in our DFT code, with a search for lower electronic states (8 atoms): 29 s on 8 vCPUs (AMD EPYC).", "rev-vdW-DF2 single point of a molecule in our DFT code, with a search for lower electronic states (8 atoms): 17 s on 8 vCPUs (AMD EPYC).", "RPBE single point of a molecule in our DFT code, with a search for lower electronic states (8 atoms): 11 s on 8 vCPUs (AMD EPYC).", "HSE06-D3(BJ) single point of a molecule in our DFT code, with a search for lower electronic states (8 atoms): 14 s on one H200.", "rev-vdW-DF2 single point in our DFT code, with a search for lower electronic states, 2 runs (72 to 80 atoms): 105 to 241 s each on 16 vCPUs (AMD EPYC, Intel Xeon).", "RPBE single point in our DFT code, with a search for lower electronic states, 2 runs (72 to 80 atoms): 92 to 192 s each on 16 vCPUs (AMD EPYC, Intel Xeon).", "HSE06-D3(BJ) single point in our DFT code, with a search for lower electronic states (72 atoms): 21 s on one H200.", "HSE06-D3(BJ) single point in our DFT code, with a search for lower electronic states (80 atoms): 1,077 s on 16 vCPUs (Intel Xeon).", "r²SCAN+rVV10 force constants by finite differences in our DFT code, 2 runs (72 to 80 atoms): 1,237 to 1,404 s each on 16 vCPUs (Intel Xeon).", "r²SCAN+rVV10 force constants by finite differences in our DFT code (8 atoms): 207 s on 8 vCPUs (AMD EPYC)."]}